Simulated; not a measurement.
{"formula": "Lu5Pb3", "space_group": "P6_3/mcm", "property": "orbital make-up of the electronic states", "method": {"name": "r²SCAN, with Löwdin's projections of the states", "program": "our DFT code", "known_error": "In our tests on 61 crystals, our DFT code and VASP agreed within 0.05 eV on a centre and 1 point on a share nine times in ten, but another choice of orbitals often changes a share by 10 to 60% of itself, and typically moves a centre by 0.1 eV, or by 0.3 for an early metal's d and 0.7 for a metal's p."}, "notes": ["Our DFT code projects the states on free atoms' orbitals, made orthogonal by Löwdin's method, and our own script averages over energy, so counts and shares are approximate.", "A shell's centre is the mean energy of the middle 80% of its filled states, over all its element's atoms, and its marks are the means around their 10% and 90% points. Its count includes its share of the bonds, so a formally empty shell has one too.", "Energies are from the Fermi level, and states are counted down to −12 eV, or −17 for Lu 5d, Pb 6s and Pb 6p. A shell may have gaps between its marks, so its centre is a mean and needn't be a level. Weight in a distant band can pull a mark far out, and the centre too.", "Densities of states are of both spins, and are converged to about 5%, except beside narrow peaks and in dips. Those at the Fermi level are averaged over about 0.1 eV, so beside a steep edge they take in its tail.", "The rest of the states lies in shells that aren't named, such as most elements' outer s, or in no orbital, as between the atoms. Most metals' empty p shells aren't projected on, so their neighbours' counts and shares take in part of that weight.", "The d shell of Lu is wide enough to take in part of the neighbours' states, so its weight in the filled states and at the Fermi level can be too high.", "r²SCAN puts Lu's filled 4f levels too high, so their centre is too shallow.", "These states are calculated without spin–orbit coupling, which would split Lu 4f and Pb 6p."], "structure": {"cell": {"a": 8.805, "c": 6.44}, "sites": [["Lu", "4d", "1/3", "2/3", 0], ["Lu", "6g", 0.2359, 0, 0.25], ["Pb", "6g", 0.606, 0, 0.25]], "relaxed_in": "r²SCAN", "starting_structure": "a calculated one from the Materials Project"}, "values": {"filled_shells": {"Lu 5d": {"electrons_per_atom": 2.0, "centre_eV": -2.05, "lower_mark_eV": -7.1, "upper_mark_eV": -0.4}, "Lu 4f": {"electrons_per_atom": 14.0, "centre_eV": -5.56, "lower_mark_eV": -5.6, "upper_mark_eV": -5.5}, "Pb 6s": {"electrons_per_atom": 1.4, "centre_eV": -9.28, "lower_mark_eV": -10.1, "upper_mark_eV": -6.9}, "Pb 6p": {"electrons_per_atom": 3.1, "centre_eV": -2.53, "lower_mark_eV": -4.5, "upper_mark_eV": -1.1}}, "states_at_the_fermi_level_per_eV_per_atom": 0.49, "mean_states_per_eV_per_atom_in_ranges_from_the_fermi_level": {"−1.5 to 0 eV": 0.59, "−0.3 to 0 eV": 0.38, "0 to 0.3 eV": 0.51, "0 to 1.5 eV": 0.74}, "shares_at_the_fermi_level_percent": {"Lu 5d": 86, "Pb 6p": 6, "Pb 6s": 1, "the rest": 7}, "states_at_the_fermi_level_per_eV_per_atom_of_its_element": {"Lu 5d": 0.68, "Lu 4f": 0.001, "Pb 6s": 0.008, "Pb 6p": 0.075}}, "ground_state": {"method": "r²SCAN", "program": "our DFT code", "energy_above_hull_meV_per_atom": 0, "magnetic_order": "none"}, "notes_on_the_results": {"notes": ["Within 1.5 eV of the Fermi level the density of states, per eV and atom and averaged over about 0.1 eV, is highest (1.01) at −1.25 eV. It stays above half of that from −1.43 to −0.83 eV. Within 1.5 eV of the Fermi level it is lowest (0.25) at −0.30 eV."]}, "run_times": {"this_property": ["Our DFT code, r²SCAN single point with density of states (16 atoms, 150 k-points, 810-point k-mesh for the density of states): 60 s on 16 vCPUs (AMD EPYC)."]}}